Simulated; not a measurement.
{"series": "the passivants of one O vacancy (at O241, a vacancy of O) in a stack of SiO₂ on the polar faces of GaN, by the passivant", "what_changes": "the passivant", "about": "These values are gathered from the members' own records, and the series may have further members that aren't given here. A pair of members is compared in the methods that have both. The methods disagree on it if two put it in opposite orders, each by more than any stated margin, and it's otherwise too close to tell if one is within that margin. Signs are counted likewise. A percentage is null where the mean size is within the margin. Agreement between methods doesn't show that they're right.", "quantities": [{"quantity": "the binding energy against the free atoms or radicals, in eV, with the Fermi level at mid-gap in GaN", "methods_and_checks": ["Plane-wave PAW DFT, with waves that fade out about a cutoff of 510 eV and end at 561, the one k-point (¼, ¼, ¼) and 0.01 eV of Gaussian smearing. The meta-GGA r²SCAN and the screened hybrid HSE06 each relaxed all the atoms, at a fixed lattice. The learned potential PET-MAD proposed the forms. Each defect is in its lowest held charge, and a group such as OH is whole unless a note says otherwise. A layer's band edges are calculated apart, in the same functional on a k-mesh, and lined up by the potential at its inner atoms. They are the bulk material's, and lack a thin layer's confinement, though a monolayer's are those of the lone sheet. A crystal's have r²SCAN's shift from spin–orbit coupling, which nothing else has, and a glass's lie in the tails of its bands. Against 10 measured activation energies of H₂'s reaction with dangling bonds and of the H's loss, with zero-point terms, HSE06 was 0.35 eV off on average (16% of their size). That missed our marks, but beat predicting no change between like cases. The others' mean misses were: HISS 0.36 eV (17%), r²SCAN 0.39 eV (18%). At the Si and Ge of a channel, its barriers counted from H₂ in the gas were on average 0.33 eV too low (21%), and its energies to free an H atom 0.48 eV too high (18%). Some of the measured barriers count from H₂ dissolved in the oxide, which could move that first error by 0.1 eV (6%) either way. Those are all in Si, SiGe, SiC or SiO₂, and no other material's, passivant's or step's energy was checked. r²SCAN's anharmonic X–H stretches were on average 2.6% from 12 measured ones, some of them on free surfaces. That failed our check, as it did no better between like cases than predicting no change. Against 10 measured levels of dangling bonds at Si and SiC under SiO₂, HSE06 was 0.58 eV off on average (28% of the gap). That failed our check, as it did no better between like cases than predicting no change. On Si its +1/0 levels were on average 0.31 eV too low (28%), and its 0/−1 levels 0.13 eV too high (12%). On SiC those of a C adatom over a second-layer C, which may not be the measured centre, were 2.01 eV too high (62%). On the hollow site, which was tried afterwards, its +1/0 level was 0.43 eV too low (13%), and its 0/−1 level 0.92 eV too high (28%). Against 46 measured levels of main-group defects in bulk crystals, placed in the middle of such stacks' channels, HSE06 gave a value for 43, and was 0.13 eV off on average (7% of the gap). That missed our marks, but beat predicting no change between like cases. Against 24 measured levels of transition metals placed likewise, HSE06 was 0.18 eV off on average (13% of the gap). That passed our check. Against 9 measured levels in insulators, which are less surely assigned, HSE06 gave a value for 7, and was 0.54 eV off on average (8% of the insulator's calculated gap), mostly too low. That missed our marks, but beat predicting no change between like cases. Against 36 measured valence offsets at insulators, HSE06 was 0.73 eV off on average (36% of their size), mostly too low. That missed our marks, but beat predicting no change between like cases. HSE06's isotropic hyperfine couplings were a median of 22% from 9 measured ones. That missed our marks, but beat predicting no change between like cases. For SiO₂ on the polar faces of GaN, the HSE06 barrier for holes from GaN into amorphous SiO₂, at its (0001) face, is 1.16 eV (53%) under the median of 4 laboratories' measurements, which span 1.4 eV. For SiO₂ on the polar faces of GaN, the HSE06 barrier for holes from GaN into amorphous SiO₂, at its (000-1) face, is 1.60 eV (60%) under the median of 2 laboratories' measurements, which span 1.1 eV. For SiO₂ on the polar faces of GaN, the HSE06 barrier for electrons from GaN into amorphous SiO₂, at its (0001) face, is 0.31 eV (11%) over one laboratory's measurement. For SiO₂ on the polar faces of GaN, the HSE06 barrier for electrons from GaN into amorphous SiO₂, at its (000-1) face, is 1.10 eV (52%) over one laboratory's measurement."], "members": [{"member": "2 H", "note": "At mid-gap HSE06 has the charge +2 when bare, and +2 with the passivant. In HSE06's charge +4 the passivant has left the vacancy's neighbours, and bonds only to O153 and O229. That charge's energies and levels are those of the open vacancy with the passivant beside it. In HSE06's charge +3 the passivant has left the vacancy's neighbours, and bonds only to O153 and O229. That charge's energies and levels are those of the open vacancy with the passivant beside it.", "HSE06": 5.32, "HISS": 5.38, "r²SCAN": 5.49}, {"member": "F", "note": "At mid-gap HSE06 has the charge +2 when bare, and +1 with the passivant. With the passivant: In HSE06 these atoms have left their sites in the clean stack, by up to 1.7 Å: in charge −1, O153, Si204 and O243. The energies and levels of such a charge include that rearrangement.", "HSE06": 5.48, "HISS": 5.57, "r²SCAN": 5.94}, {"member": "H", "note": "At mid-gap HSE06 has the charge +2 when bare, and +3 with the passivant. In HSE06's charge +3 the passivant has left the vacancy's neighbours, and bonds only to O247. That charge's energies and levels are those of the open vacancy with the passivant beside it. With the passivant: In HSE06 these atoms have left their sites in the clean stack, by up to 1.7 Å: in charge +3 and +1, Si204 and O243; in charge −1, O153, Si204 and O243. The energies and levels of such a charge include that rearrangement. With the passivant: In charge +1 the atoms ended in different forms in HSE06 and r²SCAN, so part of their difference is one of structure.", "HSE06": 2.52, "HISS": 2.54, "r²SCAN": 2.76}], "agreement": {"margin": 0.05, "all methods": {"on_each_member's_sign": {"agree": 3, "disagree": 0}, "on_each_pair's_order": {"agree": 3, "disagree": 0}}, "HISS against HSE06": {"on_each_member's_sign": {"agree": 3, "disagree": 0}, "on_each_pair's_order": {"agree": 3, "disagree": 0}, "mean_difference": 0.0567, "mean_absolute_difference_as_percent_of_the_mean_size": 1.3, "mean_absolute_difference_in_changes_between_members_as_percent_of_their_mean_size": 2.4}, "r²SCAN against HSE06": {"on_each_member's_sign": {"agree": 3, "disagree": 0}, "on_each_pair's_order": {"agree": 3, "disagree": 0}, "mean_difference": 0.29, "mean_absolute_difference_as_percent_of_the_mean_size": 6.5, "mean_absolute_difference_in_changes_between_members_as_percent_of_their_mean_size": 9.8}}}, {"quantity": "the energy that passivation takes up, in eV, with atoms exchanged with their elements and the Fermi level at mid-gap in GaN", "methods_and_checks": ["Plane-wave PAW DFT, with waves that fade out about a cutoff of 510 eV and end at 561, the one k-point (¼, ¼, ¼) and 0.01 eV of Gaussian smearing. The meta-GGA r²SCAN and the screened hybrid HSE06 each relaxed all the atoms, at a fixed lattice. The learned potential PET-MAD proposed the forms. Each defect is in its lowest held charge, and a group such as OH is whole unless a note says otherwise. A layer's band edges are calculated apart, in the same functional on a k-mesh, and lined up by the potential at its inner atoms. They are the bulk material's, and lack a thin layer's confinement, though a monolayer's are those of the lone sheet. A crystal's have r²SCAN's shift from spin–orbit coupling, which nothing else has, and a glass's lie in the tails of its bands. Against 10 measured activation energies of H₂'s reaction with dangling bonds and of the H's loss, with zero-point terms, HSE06 was 0.35 eV off on average (16% of their size). That missed our marks, but beat predicting no change between like cases. The others' mean misses were: HISS 0.36 eV (17%), r²SCAN 0.39 eV (18%). At the Si and Ge of a channel, its barriers counted from H₂ in the gas were on average 0.33 eV too low (21%), and its energies to free an H atom 0.48 eV too high (18%). Some of the measured barriers count from H₂ dissolved in the oxide, which could move that first error by 0.1 eV (6%) either way. Those are all in Si, SiGe, SiC or SiO₂, and no other material's, passivant's or step's energy was checked. r²SCAN's anharmonic X–H stretches were on average 2.6% from 12 measured ones, some of them on free surfaces. That failed our check, as it did no better between like cases than predicting no change. Against 10 measured levels of dangling bonds at Si and SiC under SiO₂, HSE06 was 0.58 eV off on average (28% of the gap). That failed our check, as it did no better between like cases than predicting no change. On Si its +1/0 levels were on average 0.31 eV too low (28%), and its 0/−1 levels 0.13 eV too high (12%). On SiC those of a C adatom over a second-layer C, which may not be the measured centre, were 2.01 eV too high (62%). On the hollow site, which was tried afterwards, its +1/0 level was 0.43 eV too low (13%), and its 0/−1 level 0.92 eV too high (28%). Against 46 measured levels of main-group defects in bulk crystals, placed in the middle of such stacks' channels, HSE06 gave a value for 43, and was 0.13 eV off on average (7% of the gap). That missed our marks, but beat predicting no change between like cases. Against 24 measured levels of transition metals placed likewise, HSE06 was 0.18 eV off on average (13% of the gap). That passed our check. Against 9 measured levels in insulators, which are less surely assigned, HSE06 gave a value for 7, and was 0.54 eV off on average (8% of the insulator's calculated gap), mostly too low. That missed our marks, but beat predicting no change between like cases. Against 36 measured valence offsets at insulators, HSE06 was 0.73 eV off on average (36% of their size), mostly too low. That missed our marks, but beat predicting no change between like cases. HSE06's isotropic hyperfine couplings were a median of 22% from 9 measured ones. That missed our marks, but beat predicting no change between like cases. For SiO₂ on the polar faces of GaN, the HSE06 barrier for holes from GaN into amorphous SiO₂, at its (0001) face, is 1.16 eV (53%) under the median of 4 laboratories' measurements, which span 1.4 eV. For SiO₂ on the polar faces of GaN, the HSE06 barrier for holes from GaN into amorphous SiO₂, at its (000-1) face, is 1.60 eV (60%) under the median of 2 laboratories' measurements, which span 1.1 eV. For SiO₂ on the polar faces of GaN, the HSE06 barrier for electrons from GaN into amorphous SiO₂, at its (0001) face, is 0.31 eV (11%) over one laboratory's measurement. For SiO₂ on the polar faces of GaN, the HSE06 barrier for electrons from GaN into amorphous SiO₂, at its (000-1) face, is 1.10 eV (52%) over one laboratory's measurement."], "members": [{"member": "2 H", "note": "At mid-gap HSE06 has the charge +2 when bare, and +2 with the passivant. In HSE06's charge +4 the passivant has left the vacancy's neighbours, and bonds only to O153 and O229. That charge's energies and levels are those of the open vacancy with the passivant beside it. In HSE06's charge +3 the passivant has left the vacancy's neighbours, and bonds only to O153 and O229. That charge's energies and levels are those of the open vacancy with the passivant beside it.", "HSE06": -0.79, "HISS": -0.85, "r²SCAN": -0.82}, {"member": "F", "note": "At mid-gap HSE06 has the charge +2 when bare, and +1 with the passivant. With the passivant: In HSE06 these atoms have left their sites in the clean stack, by up to 1.7 Å: in charge −1, O153, Si204 and O243. The energies and levels of such a charge include that rearrangement.", "HSE06": -4.7, "HISS": -4.92, "r²SCAN": -5.08}, {"member": "H", "note": "At mid-gap HSE06 has the charge +2 when bare, and +3 with the passivant. In HSE06's charge +3 the passivant has left the vacancy's neighbours, and bonds only to O247. That charge's energies and levels are those of the open vacancy with the passivant beside it. With the passivant: In HSE06 these atoms have left their sites in the clean stack, by up to 1.7 Å: in charge +3 and +1, Si204 and O243; in charge −1, O153, Si204 and O243. The energies and levels of such a charge include that rearrangement. With the passivant: In charge +1 the atoms ended in different forms in HSE06 and r²SCAN, so part of their difference is one of structure.", "HSE06": -0.25, "HISS": -0.27, "r²SCAN": -0.43}], "agreement": {"margin": 0.05, "all methods": {"on_each_member's_sign": {"agree": 3, "disagree": 0}, "on_each_pair's_order": {"agree": 3, "disagree": 0}}, "HISS against HSE06": {"on_each_member's_sign": {"agree": 3, "disagree": 0}, "on_each_pair's_order": {"agree": 3, "disagree": 0}, "mean_difference": -0.1, "mean_absolute_difference_as_percent_of_the_mean_size": 5.2, "mean_absolute_difference_in_changes_between_members_as_percent_of_their_mean_size": 4.5}, "r²SCAN against HSE06": {"on_each_member's_sign": {"agree": 3, "disagree": 0}, "on_each_pair's_order": {"agree": 3, "disagree": 0}, "mean_difference": -0.197, "mean_absolute_difference_as_percent_of_the_mean_size": 10.3, "mean_absolute_difference_in_changes_between_members_as_percent_of_their_mean_size": 7.9}}}, {"quantity": "the level +1/0 with the passivant, in eV over the valence edge of GaN", "methods_and_checks": ["Plane-wave PAW DFT, with waves that fade out about a cutoff of 510 eV and end at 561, the one k-point (¼, ¼, ¼) and 0.01 eV of Gaussian smearing. The meta-GGA r²SCAN and the screened hybrid HSE06 each relaxed all the atoms, at a fixed lattice. The learned potential PET-MAD proposed the forms. Each defect is in its lowest held charge, and a group such as OH is whole unless a note says otherwise. A layer's band edges are calculated apart, in the same functional on a k-mesh, and lined up by the potential at its inner atoms. They are the bulk material's, and lack a thin layer's confinement, though a monolayer's are those of the lone sheet. A crystal's have r²SCAN's shift from spin–orbit coupling, which nothing else has, and a glass's lie in the tails of its bands. Against 10 measured activation energies of H₂'s reaction with dangling bonds and of the H's loss, with zero-point terms, HSE06 was 0.35 eV off on average (16% of their size). That missed our marks, but beat predicting no change between like cases. The others' mean misses were: HISS 0.36 eV (17%), r²SCAN 0.39 eV (18%). At the Si and Ge of a channel, its barriers counted from H₂ in the gas were on average 0.33 eV too low (21%), and its energies to free an H atom 0.48 eV too high (18%). Some of the measured barriers count from H₂ dissolved in the oxide, which could move that first error by 0.1 eV (6%) either way. Those are all in Si, SiGe, SiC or SiO₂, and no other material's, passivant's or step's energy was checked. r²SCAN's anharmonic X–H stretches were on average 2.6% from 12 measured ones, some of them on free surfaces. That failed our check, as it did no better between like cases than predicting no change. Against 10 measured levels of dangling bonds at Si and SiC under SiO₂, HSE06 was 0.58 eV off on average (28% of the gap). That failed our check, as it did no better between like cases than predicting no change. On Si its +1/0 levels were on average 0.31 eV too low (28%), and its 0/−1 levels 0.13 eV too high (12%). On SiC those of a C adatom over a second-layer C, which may not be the measured centre, were 2.01 eV too high (62%). On the hollow site, which was tried afterwards, its +1/0 level was 0.43 eV too low (13%), and its 0/−1 level 0.92 eV too high (28%). Against 46 measured levels of main-group defects in bulk crystals, placed in the middle of such stacks' channels, HSE06 gave a value for 43, and was 0.13 eV off on average (7% of the gap). That missed our marks, but beat predicting no change between like cases. Against 24 measured levels of transition metals placed likewise, HSE06 was 0.18 eV off on average (13% of the gap). That passed our check. Against 9 measured levels in insulators, which are less surely assigned, HSE06 gave a value for 7, and was 0.54 eV off on average (8% of the insulator's calculated gap), mostly too low. That missed our marks, but beat predicting no change between like cases. Against 36 measured valence offsets at insulators, HSE06 was 0.73 eV off on average (36% of their size), mostly too low. That missed our marks, but beat predicting no change between like cases. HSE06's isotropic hyperfine couplings were a median of 22% from 9 measured ones. That missed our marks, but beat predicting no change between like cases. For SiO₂ on the polar faces of GaN, the HSE06 barrier for holes from GaN into amorphous SiO₂, at its (0001) face, is 1.16 eV (53%) under the median of 4 laboratories' measurements, which span 1.4 eV. For SiO₂ on the polar faces of GaN, the HSE06 barrier for holes from GaN into amorphous SiO₂, at its (000-1) face, is 1.60 eV (60%) under the median of 2 laboratories' measurements, which span 1.1 eV. For SiO₂ on the polar faces of GaN, the HSE06 barrier for electrons from GaN into amorphous SiO₂, at its (0001) face, is 0.31 eV (11%) over one laboratory's measurement. For SiO₂ on the polar faces of GaN, the HSE06 barrier for electrons from GaN into amorphous SiO₂, at its (000-1) face, is 1.10 eV (52%) over one laboratory's measurement."], "members": [{"member": "2 H", "note": "In HSE06 these two charges are never the lowest together. In HSE06's charge +4 the passivant has left the vacancy's neighbours, and bonds only to O153 and O229. That charge's energies and levels are those of the open vacancy with the passivant beside it. In HSE06's charge +3 the passivant has left the vacancy's neighbours, and bonds only to O153 and O229. That charge's energies and levels are those of the open vacancy with the passivant beside it.", "HSE06": 1.74, "HISS": 2.13, "TASK": 1.06, "r²SCAN": 1.12}, {"member": "F", "note": "In HSE06 these two charges are never the lowest together. With the passivant: In HSE06 these atoms have left their sites in the clean stack, by up to 1.7 Å: in charge −1, O153, Si204 and O243. The energies and levels of such a charge include that rearrangement.", "HSE06": 3.1, "HISS": 3.58, "TASK": 2.54, "r²SCAN": 2.39}, {"member": "H", "note": "In HSE06 these two charges are never the lowest together. In HSE06's charge +3 the passivant has left the vacancy's neighbours, and bonds only to O247. That charge's energies and levels are those of the open vacancy with the passivant beside it. With the passivant: In HSE06 these atoms have left their sites in the clean stack, by up to 1.7 Å: in charge +3 and +1, Si204 and O243; in charge −1, O153, Si204 and O243. The energies and levels of such a charge include that rearrangement. With the passivant: In charge +1 the atoms ended in different forms in HSE06 and r²SCAN, so part of their difference is one of structure.", "HSE06": 3.13, "HISS": 3.76, "TASK": 2.62, "r²SCAN": 2.39}], "agreement": {"margin": 0.05, "HISS against HSE06": {"on_each_member's_sign": {"agree": 3, "disagree": 0}, "on_each_pair's_order": {"agree": 2, "disagree": 0, "too_close_to_tell": 1}, "mean_difference": 0.5, "mean_absolute_difference_as_percent_of_the_mean_size": 18.8, "mean_absolute_difference_in_changes_between_members_as_percent_of_their_mean_size": 17.3}, "TASK against HSE06": {"on_each_member's_sign": {"agree": 3, "disagree": 0}, "on_each_pair's_order": {"agree": 2, "disagree": 0, "too_close_to_tell": 1}, "mean_difference": -0.583, "mean_absolute_difference_as_percent_of_the_mean_size": 22.0, "mean_absolute_difference_in_changes_between_members_as_percent_of_their_mean_size": 12.2}, "r²SCAN against HSE06": {"on_each_member's_sign": {"agree": 3, "disagree": 0}, "on_each_pair's_order": {"agree": 2, "disagree": 0, "too_close_to_tell": 1}, "mean_difference": -0.69, "mean_absolute_difference_as_percent_of_the_mean_size": 26.0, "mean_absolute_difference_in_changes_between_members_as_percent_of_their_mean_size": 8.6}}}, {"quantity": "the level +1/−1 with the passivant, in eV over the valence edge of GaN", "methods_and_checks": ["Plane-wave PAW DFT, with waves that fade out about a cutoff of 510 eV and end at 561, the one k-point (¼, ¼, ¼) and 0.01 eV of Gaussian smearing. The meta-GGA r²SCAN and the screened hybrid HSE06 each relaxed all the atoms, at a fixed lattice. The learned potential PET-MAD proposed the forms. Each defect is in its lowest held charge, and a group such as OH is whole unless a note says otherwise. A layer's band edges are calculated apart, in the same functional on a k-mesh, and lined up by the potential at its inner atoms. They are the bulk material's, and lack a thin layer's confinement, though a monolayer's are those of the lone sheet. A crystal's have r²SCAN's shift from spin–orbit coupling, which nothing else has, and a glass's lie in the tails of its bands. Against 10 measured activation energies of H₂'s reaction with dangling bonds and of the H's loss, with zero-point terms, HSE06 was 0.35 eV off on average (16% of their size). That missed our marks, but beat predicting no change between like cases. The others' mean misses were: HISS 0.36 eV (17%), r²SCAN 0.39 eV (18%). At the Si and Ge of a channel, its barriers counted from H₂ in the gas were on average 0.33 eV too low (21%), and its energies to free an H atom 0.48 eV too high (18%). Some of the measured barriers count from H₂ dissolved in the oxide, which could move that first error by 0.1 eV (6%) either way. Those are all in Si, SiGe, SiC or SiO₂, and no other material's, passivant's or step's energy was checked. r²SCAN's anharmonic X–H stretches were on average 2.6% from 12 measured ones, some of them on free surfaces. That failed our check, as it did no better between like cases than predicting no change. Against 10 measured levels of dangling bonds at Si and SiC under SiO₂, HSE06 was 0.58 eV off on average (28% of the gap). That failed our check, as it did no better between like cases than predicting no change. On Si its +1/0 levels were on average 0.31 eV too low (28%), and its 0/−1 levels 0.13 eV too high (12%). On SiC those of a C adatom over a second-layer C, which may not be the measured centre, were 2.01 eV too high (62%). On the hollow site, which was tried afterwards, its +1/0 level was 0.43 eV too low (13%), and its 0/−1 level 0.92 eV too high (28%). Against 46 measured levels of main-group defects in bulk crystals, placed in the middle of such stacks' channels, HSE06 gave a value for 43, and was 0.13 eV off on average (7% of the gap). That missed our marks, but beat predicting no change between like cases. Against 24 measured levels of transition metals placed likewise, HSE06 was 0.18 eV off on average (13% of the gap). That passed our check. Against 9 measured levels in insulators, which are less surely assigned, HSE06 gave a value for 7, and was 0.54 eV off on average (8% of the insulator's calculated gap), mostly too low. That missed our marks, but beat predicting no change between like cases. Against 36 measured valence offsets at insulators, HSE06 was 0.73 eV off on average (36% of their size), mostly too low. That missed our marks, but beat predicting no change between like cases. HSE06's isotropic hyperfine couplings were a median of 22% from 9 measured ones. That missed our marks, but beat predicting no change between like cases. For SiO₂ on the polar faces of GaN, the HSE06 barrier for holes from GaN into amorphous SiO₂, at its (0001) face, is 1.16 eV (53%) under the median of 4 laboratories' measurements, which span 1.4 eV. For SiO₂ on the polar faces of GaN, the HSE06 barrier for holes from GaN into amorphous SiO₂, at its (000-1) face, is 1.60 eV (60%) under the median of 2 laboratories' measurements, which span 1.1 eV. For SiO₂ on the polar faces of GaN, the HSE06 barrier for electrons from GaN into amorphous SiO₂, at its (0001) face, is 0.31 eV (11%) over one laboratory's measurement. For SiO₂ on the polar faces of GaN, the HSE06 barrier for electrons from GaN into amorphous SiO₂, at its (000-1) face, is 1.10 eV (52%) over one laboratory's measurement."], "members": [{"member": "F", "note": "With the passivant: In HSE06 these atoms have left their sites in the clean stack, by up to 1.7 Å: in charge −1, O153, Si204 and O243. The energies and levels of such a charge include that rearrangement.", "HSE06": 3.0, "HISS": 3.53, "TASK": 2.42, "r²SCAN": 2.39}, {"member": "H", "note": "In HSE06's charge +3 the passivant has left the vacancy's neighbours, and bonds only to O247. That charge's energies and levels are those of the open vacancy with the passivant beside it. With the passivant: In HSE06 these atoms have left their sites in the clean stack, by up to 1.7 Å: in charge +3 and +1, Si204 and O243; in charge −1, O153, Si204 and O243. The energies and levels of such a charge include that rearrangement. With the passivant: In charge +1 the atoms ended in different forms in HSE06 and r²SCAN, so part of their difference is one of structure.", "HSE06": 2.89, "HISS": 3.47, "TASK": 2.3, "r²SCAN": 2.27}], "agreement": {"margin": 0.05, "HISS against HSE06": {"on_each_member's_sign": {"agree": 2, "disagree": 0}, "on_each_pair's_order": {"agree": 1, "disagree": 0}, "mean_difference": 0.555, "mean_absolute_difference_as_percent_of_the_mean_size": 18.8, "mean_absolute_difference_in_changes_between_members_as_percent_of_their_mean_size": 45.5}, "TASK against HSE06": {"on_each_member's_sign": {"agree": 2, "disagree": 0}, "on_each_pair's_order": {"agree": 1, "disagree": 0}, "mean_difference": -0.585, "mean_absolute_difference_as_percent_of_the_mean_size": 19.9, "mean_absolute_difference_in_changes_between_members_as_percent_of_their_mean_size": 9.1}, "r²SCAN against HSE06": {"on_each_member's_sign": {"agree": 2, "disagree": 0}, "on_each_pair's_order": {"agree": 1, "disagree": 0}, "mean_difference": -0.615, "mean_absolute_difference_as_percent_of_the_mean_size": 20.9, "mean_absolute_difference_in_changes_between_members_as_percent_of_their_mean_size": 9.1}}}, {"quantity": "the level 0/−1 with the passivant, in eV over the valence edge of GaN", "methods_and_checks": ["Plane-wave PAW DFT, with waves that fade out about a cutoff of 510 eV and end at 561, the one k-point (¼, ¼, ¼) and 0.01 eV of Gaussian smearing. The meta-GGA r²SCAN and the screened hybrid HSE06 each relaxed all the atoms, at a fixed lattice. The learned potential PET-MAD proposed the forms. Each defect is in its lowest held charge, and a group such as OH is whole unless a note says otherwise. A layer's band edges are calculated apart, in the same functional on a k-mesh, and lined up by the potential at its inner atoms. They are the bulk material's, and lack a thin layer's confinement, though a monolayer's are those of the lone sheet. A crystal's have r²SCAN's shift from spin–orbit coupling, which nothing else has, and a glass's lie in the tails of its bands. Against 10 measured activation energies of H₂'s reaction with dangling bonds and of the H's loss, with zero-point terms, HSE06 was 0.35 eV off on average (16% of their size). That missed our marks, but beat predicting no change between like cases. The others' mean misses were: HISS 0.36 eV (17%), r²SCAN 0.39 eV (18%). At the Si and Ge of a channel, its barriers counted from H₂ in the gas were on average 0.33 eV too low (21%), and its energies to free an H atom 0.48 eV too high (18%). Some of the measured barriers count from H₂ dissolved in the oxide, which could move that first error by 0.1 eV (6%) either way. Those are all in Si, SiGe, SiC or SiO₂, and no other material's, passivant's or step's energy was checked. r²SCAN's anharmonic X–H stretches were on average 2.6% from 12 measured ones, some of them on free surfaces. That failed our check, as it did no better between like cases than predicting no change. Against 10 measured levels of dangling bonds at Si and SiC under SiO₂, HSE06 was 0.58 eV off on average (28% of the gap). That failed our check, as it did no better between like cases than predicting no change. On Si its +1/0 levels were on average 0.31 eV too low (28%), and its 0/−1 levels 0.13 eV too high (12%). On SiC those of a C adatom over a second-layer C, which may not be the measured centre, were 2.01 eV too high (62%). On the hollow site, which was tried afterwards, its +1/0 level was 0.43 eV too low (13%), and its 0/−1 level 0.92 eV too high (28%). Against 46 measured levels of main-group defects in bulk crystals, placed in the middle of such stacks' channels, HSE06 gave a value for 43, and was 0.13 eV off on average (7% of the gap). That missed our marks, but beat predicting no change between like cases. Against 24 measured levels of transition metals placed likewise, HSE06 was 0.18 eV off on average (13% of the gap). That passed our check. Against 9 measured levels in insulators, which are less surely assigned, HSE06 gave a value for 7, and was 0.54 eV off on average (8% of the insulator's calculated gap), mostly too low. That missed our marks, but beat predicting no change between like cases. Against 36 measured valence offsets at insulators, HSE06 was 0.73 eV off on average (36% of their size), mostly too low. That missed our marks, but beat predicting no change between like cases. HSE06's isotropic hyperfine couplings were a median of 22% from 9 measured ones. That missed our marks, but beat predicting no change between like cases. For SiO₂ on the polar faces of GaN, the HSE06 barrier for holes from GaN into amorphous SiO₂, at its (0001) face, is 1.16 eV (53%) under the median of 4 laboratories' measurements, which span 1.4 eV. For SiO₂ on the polar faces of GaN, the HSE06 barrier for holes from GaN into amorphous SiO₂, at its (000-1) face, is 1.60 eV (60%) under the median of 2 laboratories' measurements, which span 1.1 eV. For SiO₂ on the polar faces of GaN, the HSE06 barrier for electrons from GaN into amorphous SiO₂, at its (0001) face, is 0.31 eV (11%) over one laboratory's measurement. For SiO₂ on the polar faces of GaN, the HSE06 barrier for electrons from GaN into amorphous SiO₂, at its (000-1) face, is 1.10 eV (52%) over one laboratory's measurement."], "members": [{"member": "F", "note": "In HSE06 these two charges are never the lowest together. With the passivant: In HSE06 these atoms have left their sites in the clean stack, by up to 1.7 Å: in charge −1, O153, Si204 and O243. The energies and levels of such a charge include that rearrangement.", "HSE06": 2.9, "HISS": 3.47, "TASK": 2.3, "r²SCAN": 2.39}, {"member": "H", "note": "In HSE06 these two charges are never the lowest together. In HSE06's charge +3 the passivant has left the vacancy's neighbours, and bonds only to O247. That charge's energies and levels are those of the open vacancy with the passivant beside it. With the passivant: In HSE06 these atoms have left their sites in the clean stack, by up to 1.7 Å: in charge +3 and +1, Si204 and O243; in charge −1, O153, Si204 and O243. The energies and levels of such a charge include that rearrangement. With the passivant: In charge +1 the atoms ended in different forms in HSE06 and r²SCAN, so part of their difference is one of structure.", "HSE06": 2.65, "HISS": 3.18, "TASK": 1.99, "r²SCAN": 2.14}], "agreement": {"margin": 0.05, "HISS against HSE06": {"on_each_member's_sign": {"agree": 2, "disagree": 0}, "on_each_pair's_order": {"agree": 1, "disagree": 0}, "mean_difference": 0.55, "mean_absolute_difference_as_percent_of_the_mean_size": 19.8, "mean_absolute_difference_in_changes_between_members_as_percent_of_their_mean_size": 16.0}, "TASK against HSE06": {"on_each_member's_sign": {"agree": 2, "disagree": 0}, "on_each_pair's_order": {"agree": 1, "disagree": 0}, "mean_difference": -0.63, "mean_absolute_difference_as_percent_of_the_mean_size": 22.7, "mean_absolute_difference_in_changes_between_members_as_percent_of_their_mean_size": 24.0}, "r²SCAN against HSE06": {"on_each_member's_sign": {"agree": 2, "disagree": 0}, "on_each_pair's_order": {"agree": 1, "disagree": 0}, "mean_difference": -0.51, "mean_absolute_difference_as_percent_of_the_mean_size": 18.4, "mean_absolute_difference_in_changes_between_members_as_percent_of_their_mean_size": 0.0}}}]}